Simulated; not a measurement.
{"formula": "Hf3GeO8", "space_group": "P-43m", "property": "point defect", "of": {"defect": "interstitial Hf"}, "method": {"name": "DD-RSH-CAM supercell at one k-point, with the atoms held where r²SCAN left them after a search in PBEsol, and corrected for its size", "program": "VASP 6.6.1, with our DFT code for the band gap and the permittivities, and pydefect 0.10.1 for the correction", "known_error": "This sort of defect wasn't checked systematically, but donors' levels deeper than 0.1 eV were 0.4 eV from measured ones on average, and anion vacancies' 0.2 eV."}, "notes": ["Each charge's spin was chosen at a k-point that splits degenerate levels, and in PBEsol unless another came close there, so a higher one may be the true one. Only its likeliest places were calculated, so a lower one may have been missed. Only the nearest neighbours are listed, so longer bonds may be left out.", "The remaining notes are on the crystal's structure and ground state.", "The gap in r²SCAN is typically 20 to 30% too narrow, by our tests."], "caution": "Some of these results are doubtful; see the notes after them.", "values": {"host_band_gap_eV": 7.2, "stable_charges": [4, 3, 2, 0, -2, -3, -4], "transition_levels": [{"charges": "+4/+3", "above_valence_band_eV": 3.77, "below_conduction_band_eV": 3.43}, {"charges": "+3/+2", "above_valence_band_eV": 4.14, "below_conduction_band_eV": 3.07}, {"charges": "+2/0", "above_valence_band_eV": 5.32, "below_conduction_band_eV": 1.89}, {"charges": "0/-2", "above_valence_band_eV": 6.01, "below_conduction_band_eV": 1.2}, {"charges": "-2/-3", "above_valence_band_eV": 6.54, "below_conduction_band_eV": 0.66}, {"charges": "-3/-4", "above_valence_band_eV": 6.99, "below_conduction_band_eV": 0.21}]}, "structure": {"cell": {"a": 5.036}, "sites": [["Hf", "3c", 0, 0.5, 0.5], ["Ge", "1a", 0, 0, 0], ["O", "4e", 0.2043, 0.2043, 0.2043], ["O", "4e", 0.6997, 0.6997, 0.6997]], "relaxed_in": "r²SCAN", "starting_structure": "a calculated one from the Alexandria database"}, "ground_state": {"method": "r²SCAN", "program": "our DFT code", "energy_above_hull_meV_per_atom": 13, "magnetic_order": "none"}, "notes_on_the_results": {"notes": ["Charges from +4 to −4 were calculated, in a supercell of 96 atoms whose images lie 10.1 Å apart. There, at one mean-value k-point, away from Γ, VASP relaxed 20 defect structures with PBEsol, and then, with r²SCAN, the best at each charge that the defect held. A relaxation stops, often at its first step in the second functional, once it is predicted to gain under 4 meV more in the first or 8 meV in the second, and that gain is counted. One that runs out of steps may have up to 50 meV left. The size correction (after Kumagai and Oba) uses a static permittivity of 19.7.", "VASP then ran DD-RSH-CAM on nine of the defect's structures and on the perfect cell, with the atoms held. Those are the states that were stable in r²SCAN or might become so, with any other spin that lay lowest in PBEsol but that neither of the two could hold, and the hybrid hasn't tested any other charge. The valence-band top is the perfect cell's highest level, moved by r²SCAN's step from its k-point to the true top, and the gap of 7.2 eV is DD-RSH-CAM's by our DFT code. These values leave out spin–orbit coupling, which hardly changes the ground state's gap. DD-RSH-CAM's share of exact exchange falls from 100% at short range to 22% at long range, which is the inverse of the crystal's electronic permittivity, and is half way between at 0.3 Å. Where a band edge is made of d levels whose shell isn't full, DD-RSH-CAM's gap can be far too wide: by 1 to 3 eV in the monoxides from MnO to NiO (Liu et al., 2020, J. Phys.: Condens. Matter 32, 015502). In our tests it is 0.7 eV too wide in TiO₂, whose shell is empty, and in LiCoO₂, whose cobalt has no moment, it is 6.5 eV where HSE06 gives 4.2.", "As the Fermi level rises through the gap, the defect's charge goes from +4 to +3, then +2, then 0, then −2, then −3, then −4. (+4/+3) lies 3.77 eV above the valence-band top and 3.43 eV below the conduction-band bottom. (+3/+2) lies 4.14 eV above the valence-band top and 3.07 eV below the conduction-band bottom. (+2/0) lies 5.32 eV above the valence-band top and 1.89 eV below the conduction-band bottom. It takes more than one electron at once (negative U), and there the charge +1 lies 0.65 eV higher. (0/−2) lies 6.01 eV above the valence-band top and 1.20 eV below the conduction-band bottom. It takes more than one electron at once (negative U), and there the charge −1 lies 0.68 eV higher. (−2/−3) lies 6.54 eV above the valence-band top and 0.66 eV below the conduction-band bottom. (−3/−4) lies 6.99 eV above the valence-band top and 0.21 eV below the conduction-band bottom.", "Counting from the valence-band top, the study from r²SCAN's energies, in HSE06's gap of 6.1 eV, has (+4/+3) at 3.07 eV; (+3/+2) at 3.43 eV; (+2/0) at 4.45 eV; (0/−2) at 5.16 eV; (−2/−3) at 5.78 eV. That puts (+4/+3) 3.04 eV, (+3/+2) 2.67 eV, (+2/0) 1.65 eV, (0/−2) 0.94 eV and (−2/−3) 0.32 eV below HSE06's conduction-band bottom.", "At a charge of +4, it has 8 O at 2.12 to 2.17 Å. At a charge of +3, with one unpaired electron and 49% of the atoms' spin on one Hf, it has 8 O at 2.13 to 2.23 Å. At a charge of +2, it has 8 O at 2.15 to 2.25 Å. At a charge of 0, it has 8 O at 2.17 to 2.44 Å and 1 Ge at 2.55 Å. At a charge of −2, it has 8 O at 2.21 to 2.31 Å and 2 Hf at 2.70 Å.", "At a charge of 0, DD-RSH-CAM leaves a force of 0.9 eV/Å, net of any in the perfect cell, on an atom, so that state might gain up to some tenths of an eV by relaxing.", "Where Hf has a partly filled d or f shell, its levels are less sure, since its structures and spins come from semilocal functionals, and a hybrid too can misplace such a shell. That near the conduction-band bottom, and at so high a charge, (−3/−4) may not lie in the gap at all, given the error of the correction for the cell's size.", "In the study in r²SCAN, the last electron at a charge of −3 and −4 is bound hardly more deeply, if at all, than one that traps itself in the perfect crystal, which gains 0.31 eV with its self-interaction avoided. So it may belong or pass to the host, and those charges may not be stable.", "Another form of this crystal is 1 meV per atom lower, so this one may be unstable to a distortion that this supercell can't hold."]}, "run_times": {"this_property": ["Our DFT code, r²SCAN DFPT permittivity and Born charges with their ground state (12 atoms, 5×5×5 k-mesh, further k-points of its own for the field's response): 11 s on 4 vCPUs (AMD EPYC).", "Our DFT code, RPA@r²SCAN dielectric matrix at one q-point with its ground state (12 atoms, 4 k-points, 1,147 empty bands, 150 eV screening cutoff): 10 s on 16 vCPUs (AMD EPYC).", "Our DFT code, DD-RSH-CAM single point (12 atoms, 54 k-points): 23 s on 16 vCPUs (AMD EPYC).", "Our DFT code, DD-RSH-CAM's screened stand-in single point with band energies (12 atoms, 54 k-points, bands at 1 k-point): 32 s on 16 vCPUs (AMD EPYC).", "Our DFT code, r²SCAN single point (12 atoms, 5×5×5 k-mesh): 7 s on 4 vCPUs (AMD EPYC).", "Our DFT code, HSE06 single point with band energies (12 atoms, 54 k-points, bands at 1 k-point): 20 s on 16 vCPUs (AMD EPYC).", "Our DFT code, r²SCAN single point with band energies (12 atoms, 128 k-points, bands at 4 k-points): 7 s on 4 vCPUs (AMD EPYC).", "Our DFT code, r²SCAN DFPT Γ-point phonons, permittivity and Born charges with their ground state (12 atoms, 5×5×5 k-mesh, further k-points of its own for the field's response): 22 s on 16 vCPUs (AMD EPYC).", "pydefect, finite-size charge corrections, 34 runs: 2 to 3 s each on 4 vCPUs, summing to 87 s.", "Its runs, timed or not, include those on the perfect crystal, and the semilocal search for the defect's structures."]}}